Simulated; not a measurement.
{"formula": "Mg4Ag5Al", "space_group": "P4/mmm", "property": "electric field gradients and quadrupole couplings", "method": {"name": "r²SCAN", "program": "dft", "known_error": "In our tests on 74 crystals, 83 quadrupole couplings of various elements lay typically 10% from the measured ones, and within 25% four times in five, though small ones can be far off."}, "notes": ["The gradients are for atoms at rest. Vzz is the tensor's principal value of largest size. A coupling is the size of eQVzz/h, for the isotope's tabulated quadrupole moment Q (Stone, IAEA, INDC(NDS)-0833, 2021). A site's number counts its element's sites in the structure's order."], "caution": "Some of these results are doubtful; see the notes after them.", "values": {"sites": {"Mg1": {"Vzz_1e21_V_per_m2": 0.06, "asymmetry": 0.0, "isotope": "25Mg", "quadrupole_coupling_size_MHz": 0.266, "highest_NQR_line_MHz": 0.08}, "Mg2": {"Vzz_1e21_V_per_m2": 0.17, "asymmetry": 0.0, "isotope": "25Mg", "quadrupole_coupling_size_MHz": 0.83, "highest_NQR_line_MHz": 0.249}, "Ag1": {"Vzz_1e21_V_per_m2": 1.1, "asymmetry": 0.0}, "Ag2": {"Vzz_1e21_V_per_m2": 1.16, "asymmetry": 0.0}, "Ag3": {"Vzz_1e21_V_per_m2": null}, "Al": {"Vzz_1e21_V_per_m2": -0.59, "asymmetry": 0.0, "Vzz_axis": "along c", "isotope": "27Al", "quadrupole_coupling_size_MHz": 2.08, "highest_NQR_line_MHz": 0.625}}}, "structure": {"cell": {"a": 3.231, "c": 16.859}, "sites": [["Mg", "2g", 0, 0, 0.1017], ["Mg", "2g", 0, 0, 0.3043], ["Ag", "1c", 0.5, 0.5, 0], ["Ag", "2h", 0.5, 0.5, 0.2037], ["Ag", "2h", 0.5, 0.5, 0.4089], ["Al", "1b", 0, 0, 0.5]], "relaxed_in": "r²SCAN", "starting_structure": "a calculated one from the Alexandria database"}, "ground_state": {"method": "r²SCAN", "program": "dft", "energy_above_hull_meV_per_atom": 18, "magnetic_order": "none"}, "notes_on_the_results": {"notes": ["In 10²¹ V/m², Vzz comes out as −0.5 (asymmetry 0.00) at Ag3. That isn't given as a value, since it changes much with the k-points.", "By Löwdin's projections, Al's p orbital along the axis of Vzz holds 1.09 electrons, and the two across it 0.87 each on average. These counts move charge from anions to cations, so they compare only between sites with like neighbours, and to about 0.03 electron. In our tests such counts followed large changes of a gradient, but not always those of about 10%.", "At Mg1, Mg2, Ag1 and Ag2, a coarser mesh of k-points may change the gradient by up to a quarter, or by 0.04 × 10²¹ V/m² where it is small."]}, "run_times": {"this_property": ["r²SCAN single point with electric field gradients, 2 runs (10 atoms): 7 s (1,176 k-points) and 12 s (2,352 k-points) on 16 vCPUs (AMD EPYC).", "r²SCAN single point (10 atoms, 484 k-points): 20 s on 4 vCPUs (AMD EPYC).", "Together these used 6.4 vCPU-minutes."]}}